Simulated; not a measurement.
{"formula": "CaZn2In", "space_group": "Pmma", "property": "surface energy and work function", "of": {"face": "(1 0 1)", "terminations": ["Zn, with In at 0.22 Å beneath it as cut", "Ca, with Zn at 0.25 Å beneath it as cut"]}, "method": {"name": "r²SCAN on a slab", "program": "dft", "known_error": "In our r²SCAN tests, work functions were 0.2 eV too low on average and up to 0.7 (37 faces of 16 crystals), and five elements' mean surface energies within 21% of measurement; compounds' are untested."}, "notes": ["The surface stress is rough: in our test on one face of a metal, it went from 0.8 to 1.9 N/m with the mesh and the thickness.", "The cut breaks 15.4 Ca–In (3.30 to 3.39 Å), 12.8 Ca–Zn (3.03 to 3.41 Å), 10.3 Zn–Zn (2.60 to 2.97 Å), 2.6 Ca–Ca (3.87 Å), 2.6 In–In (3.40 Å) and 2.6 Zn–In (2.96 Å) bonds per nm², for the two new faces together.", "The slab's two sides differ, so its energy and stress are their means, and any pair of numbers is in the order of the terminations.", "The slab is bare and stoichiometric. A learned potential (PET-OMat) chose its cut and starting positions, from which r²SCAN relaxed it, with its middle held. A reconstruction may have been missed, and no other thickness was tried."], "values": {"mean_surface_energy_J_per_m2": 0.92, "work_function_eV": [4.08, 2.79], "mean_tensile_surface_stress_averaged_over_directions_N_per_m": 0.8, "outer_atoms_move_out_from_slab_middle_A": [{"Zn": -0.23}, {"Ca": -0.06}]}, "structure": {"cell": {"a": 5.214, "b": 4.267, "c": 7.499}, "sites": [["Ca", "2e", 0.25, 0, 0.3093], ["Zn", "2b", 0, 0.5, 0], ["Zn", "2e", 0.25, 0, 0.9052], ["In", "2f", 0.25, 0.5, 0.6456]], "relaxed_in": "r²SCAN", "starting_structure": "a calculated one, made by putting other elements into a structure from the Materials Project or the Crystallography Open Database and relaxing it with the learned potential PET-OMat", "slab": {"atoms": 24, "thickness_A": 12.8, "surface_cell": {"a": 4.27, "b": 9.13, "gamma": 90.0}}}, "ground_state": {"method": "r²SCAN", "program": "dft", "energy_above_hull_meV_per_atom": 33, "magnetic_order": "none"}, "notes_on_the_results": {"notes": ["Another cut of this face gives 0.96 J/m², as the mean of its two sides.", "Another cut of this face gives 0.94 J/m²."]}, "run_times": {"this_property": ["The learned potential PET-OMat, first guess at the structure, which DFT may not use (8 atoms): 14 s on 4 vCPUs (AMD EPYC).", "The learned potential PET-OMat, screening and relaxations of candidate slabs, 3 runs (at most 112 atoms): from 37 s (1 face) to 3.2 min (13 faces) on 16 vCPUs (AMD EPYC), summing to 4.5 min.", "r²SCAN relaxation in a fixed cell, 6 runs (cell with vacuum): from 16 s (16 atoms, 63 k-points, 4 steps) to 3.1 min (48 atoms, 20 k-points, 5 steps) on 16 vCPUs, summing to 7.5 min.", "r²SCAN single point, 11 runs: from 6 s (8 atoms, 1,352 k-points) to 2.1 min (48 atoms, 42 k-points, cell with vacuum) on 16 vCPUs, summing to 8.2 min.", "Together these used 5.4 vCPU-hours.", "These runs were for 6 cuts of its faces together."]}}